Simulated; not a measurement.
{"formula": "Y3Cu4Sn2Si2", "space_group": "Immm", "property": "orbital make-up of the electronic states", "method": {"name": "r²SCAN, with Löwdin's projections of the states", "program": "our DFT code", "known_error": "In our tests on 61 crystals, our DFT code and VASP agreed within 0.05 eV on a centre and 1 point on a share nine times in ten, but another choice of orbitals often changes a share by 10 to 60% of itself, and typically moves a centre by 0.1 eV, or by 0.3 for an early metal's d and 0.7 for a metal's p."}, "notes": ["Our DFT code projects the states on free atoms' orbitals, made orthogonal by Löwdin's method, and our own script averages over energy, so counts and shares are approximate.", "A shell's centre is the mean energy of the middle 80% of its filled states, over all its element's atoms, and its marks are the means around their 10% and 90% points. Its count includes its share of the bonds, so a formally empty shell has one too.", "Energies are from the Fermi level, and states are counted down to −12 eV, or −17 for Y 4d, Sn 5s, Sn 5p and Si 3p. A shell may have gaps between its marks, so its centre is a mean and needn't be a level. Weight in a distant band can pull a mark far out, and the centre too.", "Densities of states are of both spins, and are converged to about 5%, except beside narrow peaks and in dips. Those at the Fermi level are averaged over about 0.1 eV, so beside a steep edge they take in its tail.", "The rest of the states lies in shells that aren't named, such as most elements' outer s, or in no orbital, as between the atoms. Most metals' empty p shells aren't projected on, so their neighbours' counts and shares take in part of that weight.", "The d shell of Y is wide enough to take in part of the neighbours' states, so its weight in the filled states and at the Fermi level can be too high.", "These states are calculated without spin–orbit coupling, which would split Sn 5p."], "values": {"filled_shells": {"Y 4d": {"electrons_per_atom": 2.2, "centre_eV": -2.57, "lower_mark_eV": -7.2, "upper_mark_eV": -0.5}, "Cu 3d": {"electrons_per_atom": 9.7, "centre_eV": -3.39, "lower_mark_eV": -4.2, "upper_mark_eV": -2.3}, "Sn 5s": {"electrons_per_atom": 1.4, "centre_eV": -7.91, "lower_mark_eV": -9.4, "upper_mark_eV": -3.2}, "Sn 5p": {"electrons_per_atom": 3.3, "centre_eV": -2.84, "lower_mark_eV": -5.4, "upper_mark_eV": -0.8}, "Si 3p": {"electrons_per_atom": 3.2, "centre_eV": -3.06, "lower_mark_eV": -5.8, "upper_mark_eV": -1.0}}, "states_at_the_fermi_level_per_eV_per_atom": 0.21, "mean_states_per_eV_per_atom_in_ranges_from_the_fermi_level": {"−1.5 to 0 eV": 0.5, "−0.3 to 0 eV": 0.25, "0 to 0.3 eV": 0.18, "0 to 1.5 eV": 0.31}, "shares_at_the_fermi_level_percent": {"Y 4d": 49, "Sn 5p": 21, "Cu 3d": 12, "Si 3p": 9, "Sn 5s": 1, "the rest": 9}, "states_at_the_fermi_level_per_eV_per_atom_of_its_element": {"Y 4d": 0.38, "Cu 3d": 0.068, "Sn 5s": 0.015, "Sn 5p": 0.24, "Si 3p": 0.1}}, "structure": {"cell": {"a": 4.318, "b": 6.625, "c": 14.322}, "sites": [["Y", "2a", 0, 0, 0], ["Y", "4j", 0.5, 0, 0.3747], ["Cu", "8l", 0, 0.3122, 0.3471], ["Sn", "4i", 0, 0, 0.2181], ["Si", "4h", 0, 0.1816, 0.5]], "relaxed_in": "r²SCAN", "starting_structure": "a calculated one from the Open Quantum Materials Database"}, "ground_state": {"method": "r²SCAN", "program": "our DFT code", "energy_above_hull_meV_per_atom": 17, "magnetic_order": "none"}, "notes_on_the_results": {"notes": ["Within 1.5 eV of the Fermi level the density of states, per eV and atom and averaged over about 0.1 eV, is highest (0.80) at −1.30 eV. Within 1.5 eV of the Fermi level it is lowest (0.18) at +0.20 eV."]}, "run_times": {"this_property": ["Our DFT code, r²SCAN single point with density of states (11 atoms, 9×9×9 k-mesh, 16×16×16 k-mesh for the density of states): 63 s on 16 vCPUs (AMD EPYC)."]}}